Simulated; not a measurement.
{"formula": "SrAu4ZnIn", "space_group": "I-4m2", "property": "orbital make-up of the electronic states", "method": {"name": "r²SCAN, with Löwdin's projections of the states", "program": "our DFT code", "known_error": "In our tests on 61 crystals, our DFT code and VASP agreed within 0.05 eV on a centre and 1 point on a share nine times in ten, but another choice of orbitals often changes a share by 10 to 60% of itself, and typically moves a centre by 0.1 eV, or by 0.3 for an early metal's d and 0.7 for a metal's p."}, "notes": ["Our DFT code projects the states on free atoms' orbitals, made orthogonal by Löwdin's method, and our own script averages over energy, so counts and shares are approximate.", "A shell's centre is the mean energy of the middle 80% of its filled states, over all its element's atoms, and its marks are the means around their 10% and 90% points. Its count includes its share of the bonds, so a formally empty shell has one too.", "In our tests against measurement (in arXiv:1505.05245 and arXiv:2007.11150), r²SCAN put the d states of Zn and Cd 1.6 to 3.2 eV too high.", "Energies are from the Fermi level, and states are counted down to −12 eV, or −17 for Zn 3d, In 5s and In 5p. A shell may have gaps between its marks, so its centre is a mean and needn't be a level. Weight in a distant band can pull a mark far out, and the centre too.", "Densities of states are of both spins, and are converged to about 5%, except beside narrow peaks and in dips. Those at the Fermi level are averaged over about 0.1 eV, so beside a steep edge they take in its tail.", "The empty d shell of Sr is projected on for the shares, and not for the counts.", "The d shell of Sr is wide enough to take in part of the neighbours' states, so its weight at the Fermi level can be too high.", "These states are calculated without spin–orbit coupling, which would split Au 5d and In 5p."], "caution": "Some of these results are doubtful; see the notes after them.", "values": {"filled_shells": {"Au 5d": {"electrons_per_atom": 9.8, "centre_eV": -4.71, "lower_mark_eV": -5.9, "upper_mark_eV": -3.2}, "Zn 3d": {"electrons_per_atom": 10.0, "centre_eV": -7.71, "lower_mark_eV": -7.9, "upper_mark_eV": -7.2}, "In 5s": {"electrons_per_atom": 1.4, "centre_eV": -6.3, "lower_mark_eV": -9.0, "upper_mark_eV": -1.3}, "In 5p": {"electrons_per_atom": 2.7, "centre_eV": -3.94, "lower_mark_eV": -7.0, "upper_mark_eV": -0.8}}, "states_at_the_fermi_level_per_eV_per_atom": 0.35, "mean_states_per_eV_per_atom_in_ranges_from_the_fermi_level": {"−1.5 to 0 eV": 0.26, "−0.3 to 0 eV": 0.34, "0 to 0.3 eV": 0.32, "0 to 1.5 eV": 0.31}, "shares_at_the_fermi_level_percent": {"Sr 4d": 21, "In 5p": 18, "Au 5d": 11, "In 5s": 4, "the rest": 45}, "states_at_the_fermi_level_per_eV_per_atom_of_its_element": {"Sr 4d": 0.5, "Au 5d": 0.069, "Zn 3d": 0.007, "In 5s": 0.11, "In 5p": 0.45}}, "structure": {"cell": {"a": 7.157, "c": 5.527}, "sites": [["Sr", "2a", 0, 0, 0], ["Au", "8g", 0.3042, 0.3042, 0], ["Zn", "2c", 0, 0.5, 0.25], ["In", "2d", 0, 0.5, 0.75]], "relaxed_in": "r²SCAN", "starting_structure": "a calculated one, made by putting other elements into a structure from the Materials Project or the Crystallography Open Database and relaxing it with the learned potential PET-OMat"}, "ground_state": {"method": "r²SCAN", "program": "our DFT code", "energy_above_hull_meV_per_atom": 30, "magnetic_order": "none"}, "notes_on_the_results": {"notes": ["Within 1.5 eV of the Fermi level the density of states, per eV and atom and averaged over about 0.1 eV, is highest (0.35) at the Fermi level. Within 1.5 eV of the Fermi level it is lowest (0.23) at −1.00 eV.", "The rest of the states lies in shells that aren't named, such as most elements' outer s, or in no orbital, as between the atoms. At the Fermi level it is so large that the named shells are a poor description. Most metals' empty p shells aren't projected on, so their neighbours' counts and shares take in part of that weight."]}, "run_times": {"this_property": ["Our DFT code, r²SCAN single point with density of states, 2 runs (7 atoms, 8×8×8 k-mesh, 15×15×15 k-mesh for the density of states): 29 to 30 s each on 16 vCPUs (AMD EPYC).", "Of these, the runs added for the analysis of the shells (methods run: r²SCAN) used 8.0 vCPU-minutes.", "Of these, the runs added for the analysis of the Fermi level (methods run: r²SCAN) used 7.7 vCPU-minutes.", "A calculation may also rest on runs that weren't added for it."]}}